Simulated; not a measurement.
{"formula": "Sc6MnBi2", "space_group": "P-62m", "property": "orbital make-up of the electronic states", "method": {"name": "r²SCAN, with Löwdin's projections of the states", "program": "our DFT code", "known_error": "In our tests on 61 crystals, our DFT code and VASP agreed within 0.05 eV on a centre and 1 point on a share nine times in ten, but another choice of orbitals often changes a share by 10 to 60% of itself, and typically moves a centre by 0.1 eV, or by 0.3 for an early metal's d and 0.7 for a metal's p."}, "notes": ["Our DFT code projects the states on free atoms' orbitals, made orthogonal by Löwdin's method, and our own script averages over energy, so counts and shares are approximate.", "A shell's centre is the mean energy of the middle 80% of its filled states, over all its element's atoms, and its marks are the means around their 10% and 90% points. Its count includes its share of the bonds, so a formally empty shell has one too.", "Energies are from the Fermi level, and states are counted down to −12 eV, or −17 for Sc 3d, Bi 6s and Bi 6p. A shell may have gaps between its marks, so its centre is a mean and needn't be a level. Weight in a distant band can pull a mark far out, and the centre too.", "Densities of states are of both spins, and are converged to about 5%, except beside narrow peaks and in dips. Those at the Fermi level are averaged over about 0.1 eV, so beside a steep edge they take in its tail.", "The rest of the states lies in shells that aren't named, such as most elements' outer s, or in no orbital, as between the atoms. Most metals' empty p shells aren't projected on, so their neighbours' counts and shares take in part of that weight.", "The d shell of Sc is wide enough to take in part of the neighbours' states, so its weight in the filled states and at the Fermi level can be too high.", "These states are calculated without spin–orbit coupling, which would split Bi 6p.", "The remaining notes are on the crystal's structure and ground state.", "r²SCAN can give a metal moments that are too large, or that the real one lacks, and can choose the wrong order."], "structure": {"cell": {"a": 7.689, "c": 4.181}, "sites": [["Sc", "3f", 0.3941, 0, 0], ["Sc", "3g", 0.7669, 0, 0.5], ["Mn", "1a", 0, 0, 0], ["Bi", "2d", "1/3", "2/3", 0.5]], "relaxed_in": "r²SCAN", "starting_structure": "a calculated one, made by putting other elements into a structure from the Materials Project or the Crystallography Open Database and relaxing it with the learned potential PET-OMat"}, "values": {"filled_shells": {"Sc 3d": {"electrons_per_atom": 1.9, "centre_eV": -1.56, "lower_mark_eV": -3.8, "upper_mark_eV": -0.5}, "Mn 3d": {"electrons_per_atom": 5.6, "centre_eV": -2.95, "lower_mark_eV": -3.3, "upper_mark_eV": -1.1}, "Bi 6s": {"electrons_per_atom": 1.7, "centre_eV": -11.74, "lower_mark_eV": -12.1, "upper_mark_eV": -10.2}, "Bi 6p": {"electrons_per_atom": 4.1, "centre_eV": -3.34, "lower_mark_eV": -4.7, "upper_mark_eV": -1.7}}, "states_at_the_fermi_level_per_eV_per_atom": 0.43, "mean_states_per_eV_per_atom_in_ranges_from_the_fermi_level": {"−1.5 to 0 eV": 0.77, "−0.3 to 0 eV": 0.32, "0 to 0.3 eV": 0.69, "0 to 1.5 eV": 1.2}, "shares_at_the_fermi_level_percent": {"Sc 3d": 84, "Mn 3d": 2, "Bi 6p": 2, "the rest": 11}, "states_at_the_fermi_level_per_eV_per_atom_of_its_element": {"Sc 3d": 0.54, "Mn 3d": 0.092, "Bi 6s": 0.002, "Bi 6p": 0.045}}, "ground_state": {"method": "r²SCAN", "program": "our DFT code", "energy_above_hull_meV_per_atom": 0, "magnetic_order": "ferrimagnetic"}, "notes_on_the_results": {"notes": ["Within 1.5 eV of the Fermi level the density of states, per eV and atom and averaged over about 0.1 eV, is highest (1.65) at +0.65 eV. Within 1.5 eV of the Fermi level it is lowest (0.21) at −0.35 eV."]}, "run_times": {"this_property": ["Our DFT code, r²SCAN single point with density of states (9 atoms, 324 k-points, 1,600-point k-mesh for the density of states, spin-polarised): 68 s on 16 vCPUs (AMD EPYC)."]}}